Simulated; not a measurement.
{"formula": "LiAgNiF4", "space_group": "Imma", "property": "electric field gradients and quadrupole couplings", "method": {"name": "r²SCAN+U (U = 2.4 eV on Ni)", "program": "our DFT code", "known_error": "In our tests on 74 crystals, none a known magnet or with a U, 83 quadrupole couplings lay typically 10% from the measured ones, but small ones can be far off, and in four salts with nearly degenerate d orbitals Fe's Mössbauer splittings were mostly 1.6 to 3 times too large."}, "notes": ["The gradients are for atoms at rest. Vzz is the tensor's principal value of largest size. A coupling is the size of eQVzz/h, for the isotope's tabulated quadrupole moment Q (Stone, IAEA, INDC(NDS)-0833, 2021). A site's number counts its element's sites in the structure's order.", "The gradient at Ni is less sure than the known error says. In our repeats of gradients over 0.3 × 10²¹ V/m² that passed our other checks, our DFT code's and VASP's sizes differed by over a quarter at 17 of 48 sites of Ni and 12 of 44 of Ir, against 4% of all others.", "The gradients are those of the magnetic state, whose order, uneven filling of the orbitals or slight distortion can give a site a gradient or an asymmetry that the structure's symmetry forbids. Where it makes a site's atoms differ, the largest is given. An NQR line leaves out the hyperfine field of that order, which would split it.", "The remaining notes are on the crystal's structure and ground state.", "In our tests on five chlorides and bromides, the gap in r²SCAN with a U was up to 1.5 eV too narrow. We have tested no fluoride, whose gap may be several eV too narrow.", "r²SCAN+U can choose the wrong magnetic order, or give one to a crystal that really has none."], "caution": "Some of these results are doubtful; see the notes after them.", "values": {"sites": {"Li": {"Vzz_1e21_V_per_m2": 0.21, "asymmetry": 0.37, "Vzz_axis": "at 84° to its shortest bond (to F)", "isotope": "7Li", "quadrupole_coupling_size_MHz": 0.204, "highest_NQR_line_MHz": 0.104}, "Ag": {"Vzz_1e21_V_per_m2": 6.72, "asymmetry": 0.04}, "Ni": {"Vzz_1e21_V_per_m2": -1.93, "asymmetry": 0.25, "isotope": "61Ni", "quadrupole_coupling_size_MHz": 7.54, "highest_NQR_line_MHz": 3.81}, "F1": {"Vzz_1e21_V_per_m2": 4.65, "asymmetry": 0.71}, "F2": {"Vzz_1e21_V_per_m2": 4.21, "asymmetry": 0.89}}}, "structure": {"cell": {"a": 5.721, "b": 6.335, "c": 9.664}, "sites": [["Li", "4c", 0.25, 0.25, 0.25], ["Ag", "4e", 0, 0.25, 0.6708], ["Ni", "4a", 0, 0, 0], ["F", "8h", 0, 0.0472, 0.2047], ["F", "8i", 0.2245, 0.25, 0.0048]], "relaxed_in": "r²SCAN+U (U = 2.4 eV on Ni)", "starting_structure": "a calculated one from the Alexandria database"}, "ground_state": {"method": "r²SCAN+U", "program": "our DFT code", "energy_above_hull_meV_per_atom": 66, "magnetic_order": "antiferromagnetic"}, "notes_on_the_results": {"notes": ["Where the asymmetry is near 1, Vzz's sign and axis say little."]}, "run_times": {"this_property": ["Our DFT code, r²SCAN+U single point with electric field gradients (28 atoms, 120 k-points, spin-polarised): 75 s on 16 vCPUs (Intel Xeon)."]}}